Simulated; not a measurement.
{"material": "P6₃/mmc Nb₂GaC(0001) on P6₃/mmc Hf(0001)", "family": "joints between two conductors", "design": {"substrate": "Hf", "film": "Nb2GaC", "fit": 1}, "method": "One abrupt interface between two stoichiometric slabs in vacuum, at 0 K, with the film strained to the substrate. Indices are on the axes of each space group's standard setting. Each crystal was relaxed beforehand in r²SCAN+rVV10 in VASP. The learned potential PET-MAD ranked its faces and endings, and with D3 chose the arrangement, and but for magnetic metals and some other magnets set the film's thinning and inner displacements and each slab's far face, which DFT holds as they are. r²SCAN+rVV10 in our DFT code (PAW, 480 eV, dipole correction) relaxed up to 6 Å on each side of the interface, and the same atoms of each slab alone, for up to three pairs of endings. The values are those of the pair with the highest work of separation less the cost of its two cuts, which is the potential's less what the bare slabs gain in DFT.", "check_against_measurements": {"summary": "The works were compared with published values for 30 pairs. The 6 pairs of solid elements, whose values rest on estimated surface energies, were 0.27 J/m² off (root mean square), but the 24 of a metal on a carbide, nitride or boride, mostly measured as liquid drops and then raised by 28% (the median by which the solid metals' calculated surface energies exceed their liquids' measured surface tensions), were 1.3 J/m² too high on average, and their differences hardly beat predicting none (1.15 against 1.26 J/m²). The work functions of 41 faces, nearly all of elements, were 0.31 eV off, and 0.11 eV too low on average. Works between other compounds, and the distance, are unchecked. About a fifth of the library was added after this comparison: most of its magnets, ordered alloys and semimetals, every crystal of over 24 atoms, and those with Pr, Nd or a noble gas.", "properties": {"work of separation": {"bar": "missed, with an error in a change of 1.18 J/m², against a bar of 0.45 and 1.44 for predicting no change", "least_change_taken_as_resolved": "1.45 J/m²"}, "contact potential": {"bar": "missed, with an error in a change of 0.41 eV, against a bar of 0.30 and 0.82 for predicting no change", "least_change_taken_as_resolved": "0.45 eV"}}}, "warnings": ["Nothing tests how far the two crystals would react in time, or whether this interface could be grown. Other faces, endings or oxygen contents can give very different values."], "substrate": {"formula": "Hf", "space_group": "P6_3/mmc", "lattice_lengths_A": [3.183, 3.183, 5.022], "face": "(0001)", "cells_in_the_ending": 1, "outer_planes_before_relaxing": "Hf, Hf at 2.5 Å", "bare_work_function_eV": 4.62}, "film": {"formula": "Nb2GaC", "space_group": "P6_3/mmc", "lattice_lengths_A": [3.126, 3.126, 13.54], "face": "(0001)", "cells_in_the_ending": 1, "outer_planes_before_relaxing": "Nb, C at 1.2 Å, Nb at 2.5 Å", "on_the_relaxed_bare_face": "each element's outermost atom lies at a depth of 0.0 Å for Nb, 1.1 Å for C and 4.5 Å for Ga", "note": "The lattice lengths are the unstrained crystal's, and the bare levels the strained film's.", "bare_work_function_eV": 4.74}, "fit": "1 cell of Nb₂GaC(0001) on 1 of Hf(0001), with [1-210] along [11-20], in 8.8 Å² and 13 atoms; the film is strained by +1.8% and +1.8% in the plane and −1.7% along its normal", "values": {"work_of_separation_J_per_m2": 4.65, "shortest_distance_across_A": 3.08, "contact_potential_eV": 0.12}, "standard_errors": {"work_of_separation_J_per_m2": 0.01, "contact_potential_eV": 0.22, "shortest_distance_across_A": 0.08}, "definitions": {"work_of_separation_J_per_m2": "The energy to part the interface into two relaxed slabs, with the film still strained.", "shortest_distance_across_A": "The shortest distance between an atom of the substrate and one of the film.", "contact_potential_eV": "The film's work function less the substrate's, on the bare faces that join.", "standard_errors": "Rough allowances for tied endings, a field in a slab, charge in r²SCAN's bands or a semimetal's gap on the k-mesh. They aren't statistical, and leave out the method's own error."}, "search": ["the learned potential PET-MAD, with D3's dispersion, relaxed 32 placings of 2 pairs of endings, and has a work of separation of 5.06 J/m² for this one", "Hf ends, before relaxing and in one cell of its face, in Hf, Hf at 2.5 Å", "Nb₂GaC ends, before relaxing and in one cell of its face, in Nb, C at 1.2 Å, Nb at 2.5 Å"], "other_endings": ["in the same DFT with Nb₂GaC ending in Ga, Nb at 2.2 Å, which ranks 0.07 J/m² behind: contact potential −0.33 eV and work of separation 4.63 J/m², with a bare work function of 4.29 eV for Nb₂GaC and Ga–Hf nearest across (its joined cell's furthest atom, of Hf, moved 0.05 Å)", "another pair of endings ties with the first, in this ranking or in the potential's alone, so its values could have come first"], "bonding": "shortest distance across 3.08 Å (Nb–Hf, the film's atom first); contacts within 1.17 times their covalent radii and 0.7 Å of both atoms' shortest: Nb–Hf 34.2 per nm² at 3.08–3.31 Å", "structure": {"cell_A": [[3.183, 0.0, 0.0], [-1.591, 2.756, 0.0], [0.0, 0.0, 38.4]], "symbols": "Hf Hf Hf Hf Hf Ga Nb C Nb Ga Nb C Nb", "substrate_atoms": 5, "positions_from_the_learned_potential_A": [[1.59, 0.92, 7.36], [-0.0, 1.84, 9.78], [1.59, 0.92, 12.34], [0.0, 1.83, 14.85], [1.58, 0.91, 17.39], [1.61, 0.91, 31.04], [0.01, 1.83, 28.97], [-1.58, 2.75, 27.76], [1.6, 0.91, 26.57], [0.01, 1.83, 24.44], [1.6, 0.91, 22.31], [-1.58, 2.75, 21.09], [0.02, 1.83, 19.9]], "relaxed_positions_A": [[1.59, 0.92, 7.36], [-0.0, 1.84, 9.78], [1.59, 0.92, 12.34], [0.03, 1.82, 14.84], [1.69, 0.86, 17.33], [1.49, 0.99, 31.03], [-0.1, 1.9, 28.96], [-1.7, 2.82, 27.75], [1.49, 0.98, 26.56], [-0.1, 1.9, 24.43], [1.49, 0.99, 22.3], [-1.7, 2.83, 21.09], [-0.13, 1.92, 19.89]], "largest_force_eV_per_A": 0.028}, "run_times": ["structure search with the learned potential PET-MAD and D3 (13 atoms): 50 s on 16 vCPUs (AMD EPYC).", "r²SCAN+rVV10 relaxation of a slab in our DFT code, 5 runs (5 to 13 atoms): 20 to 69 s each on 16 vCPUs (Intel Xeon).", "r²SCAN+rVV10 single point of a slab in our DFT code, 5 runs (5 to 13 atoms): 15 to 43 s each on 16 vCPUs (Intel Xeon)."]}